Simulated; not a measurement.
{"formula": "SrCuAsSe3", "space_group": "P2_1/m", "property": "refractive index and optical absorption", "method": {"name": "r²SCAN by independent particles, moved to HSE06's gap, without excitons, local fields, phonons or spin–orbit coupling", "program": "dft"}, "notes": ["Coordinates of k are in the reciprocal axes of the conventional cell.", "The remaining notes are on the crystal's structure and ground state.", "r²SCAN puts Cu's and Ag's filled d levels too high, so such a compound's gap is typically 0.6 to 1.1 eV too narrow, and can close."], "caution": "Some of these results are doubtful; see the notes after them.", "values": {"refractive_index_at_589_nm": null, "onset_of_direct_absorption_at_1_per_μm_eV": null}, "structure": {"cell": {"a": 8.336, "b": 3.995, "c": 8.845, "beta": 104.24}, "sites": [["Sr", "2e", 0.1885, 0.25, 0.2541], ["Cu", "2e", 0.0723, 0.25, 0.5815], ["As", "2e", 0.667, 0.25, 0.1427], ["Se", "2e", 0.1191, 0.25, 0.8739], ["Se", "2e", 0.5554, 0.25, 0.8424], ["Se", "2e", 0.7686, 0.25, 0.4728]], "relaxed_in": "r²SCAN", "starting_structure": "a calculated one from the Alexandria database"}, "ground_state": {"method": "r²SCAN", "program": "dft", "energy_above_hull_meV_per_atom": 96, "magnetic_order": "none"}, "notes_on_the_results": {"notes": ["The unshifted direct gap is under 0.15 eV. The dipoles grow as one over that gap, and a shift doesn't shrink them, so the absorption near the edge can be far too high. So none of the figures in these notes is given as a value.", "Optical spectrum by independent particles, in the DFT code with r²SCAN, without excitons, local fields, phonons or spin–orbit coupling. Every transition is moved up by 0.61 eV, which makes the least direct gap 0.75 eV, as in HSE06. The band gap in HSE06 is 0.68 eV, and without phonons nothing is absorbed between the two.", "The transition across r²SCAN's least direct gap, at the zone-boundary point k = (0.5, 0, 0), is weak: its Kane energy 2|p|²/m is 0.03 eV, as a mean over polarisations. The first one at that point whose mean Kane energy is 1 eV or more lies 1.43 eV higher.", "Averaged over polarisations, absorption reaches 1 per μm (10⁴ cm⁻¹) at 1.58 eV, which is 0.90 eV above the band gap of 0.68 eV, and 10 per μm at 2.32 eV. At 589 nm (2.10 eV) it is 5.9 per μm. Direct absorption that is under 1 per μm, but can still matter in a thick piece, begins at the least direct gap of 0.75 eV.", "Some polarisation reaches 1 per μm at 0.75 eV, but from 0.85 to 1.30 eV none does, and only at 1.65 eV do they all. So no spread is given. The first polarisation lies along b and the last at 25° from c, 90° apart. In between, the strongest absorption falls back to 0.18 per μm, at 1.24 eV.", "Up to 8 eV, the mean ε₂, smoothed by 0.1 eV, has peaks of 16 at 3.9 eV and 15 at 4.5 eV.", "With the ions held, the mean permittivity is 10.73 in the static limit, for a long-wave index of 3.28 and a birefringence of 0.328. At 589 nm the mean refractive index is 3.86 (3.57 at 36° from a, 3.96 at 50° from c and 4.03 along b), with a birefringence of 0.459. That photon's energy lies above the direct gap, so the index there is the real part of a complex one, and can change fast with the wavelength. The mean index rises by 0.5990 from 656 to 486 nm, for an Abbe number of 4.8, which doesn't count, since the crystal absorbs at or near those wavelengths.", "Sunlight (AM1.5G) offers 61.1 mA/cm² above the band gap of 0.68 eV, of which a film 500 nm thick on a mirror, with no reflection at its front, absorbs 34.8 by direct transitions. With only the radiative loss of a perfect absorber with that gap, the film's efficiency would be 12.6%.", "The shift exceeds the gap that it corrects, so the strength of the absorption near the edge is uncertain."], "on_the_method": {"known_error": "Our tests don't cover a spectrum that fails its checks."}}, "run_times": {"this_property": ["HSE06 single point with band energies, 2 runs (12 atoms, 48 k-points): 36 s (bands at 5 k-points) and 37 s (bands at 2 k-points) on 16 vCPUs (AMD EPYC).", "HSE06 single point (12 atoms, 48 k-points): 31 s on 16 vCPUs (AMD EPYC).", "r²SCAN single point with independent-particle optics (12 atoms, 120 k-points, 155 bands, k·p interpolation between the k-points): 2.1 min on 4 vCPUs (AMD EPYC).", "r²SCAN single point with independent-particle optics (12 atoms, 120 k-points, 1 k-point for the optics, 26 empty bands): 48 s on 4 vCPUs (AMD EPYC).", "Together these used 39 vCPU-minutes."]}}